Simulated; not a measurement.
{"formula": "NiAl2O4", "space_group": "Imma", "property": "a calculation that gave no result", "of": {"calculation": "a search for hops in a learned potential", "settings": {"ion": "O", "by": "interstitial"}}, "method": {"name": "a search for hops in a learned potential, for the crystal as relaxed in r²SCAN+U (U = 2.4 eV on Ni)", "program": "UPET 0.3.1, and the DFT code"}, "notes": ["The remaining notes are on the crystal's structure and ground state.", "In our tests on oxides of divalent Mn or Ni, the gap in r²SCAN with a U was mostly too narrow, by up to 1.8 eV.", "r²SCAN+U can choose the wrong magnetic order, or give one to a crystal that really has none."], "caution": "The crystal's structure or ground state is in some doubt; see the notes after the results.", "structure": {"cell": {"a": 5.693, "b": 5.859, "c": 7.938}, "sites": [["Ni", "4e", 0, 0.25, 0.634], ["Al", "4a", 0, 0, 0], ["Al", "4c", 0.25, 0.25, 0.25], ["O", "8h", 0, 0.0357, 0.2382], ["O", "8i", 0.2213, 0.25, 0.0096]], "relaxed_in": "r²SCAN+U (U = 2.4 eV on Ni)", "starting_structure": "a calculated one from the Materials Project"}, "ground_state": {"method": "r²SCAN+U", "program": "dft", "energy_above_hull_meV_per_atom": 61, "magnetic_order": "antiferromagnetic"}, "notes_on_the_results": {"notes": ["No barrier is given for interstitial O, since the search in the learned potential failed to reach the saddle of a hop that may decide the barrier. So DFT had no sound path to calculate. The search ran in the learned potential PET-OMat, in a supercell of 56 atoms that repeats every 8.2 Å, with the crystal's lattice held. The interstitial and its saddles were then relaxed again in a cell of 280 atoms (15.1 Å), whose energies are given. The potential has no notion of charge. The interstitial can rest in several forms. Form A is at (0.20, 0.68, 0.09), with 1 Al at 1.84 Å, 1 Ni at 1.93 Å and 1 O at 1.47 Å. Form B, which is 0.15 eV higher, is at (0.00, 0.61, 0.21), with 1 Al at 1.85 Å, 1 Ni at 1.90 Å and 1 O at 1.43 Å. Form C, which is 0.24 eV higher, is at (0.36, 0.25, 0.04), with 1 Al at 1.87 Å, 1 Ni at 1.89 Å and 1 O at 1.44 Å. Form D, which is 0.27 eV higher, is at (0.07, 0.05, 0.34), with 1 Al at 1.84 Å, 1 Ni at 1.95 Å and 1 O at 1.47 Å. Form E, which is 0.27 eV higher, is at (0.14, 0.02, 0.73), with 1 Al at 1.84 Å, 1 Ni at 1.94 Å and 1 O at 1.46 Å. Energies are counted from the interstitial's lowest form. The interstitial's lowest hops are one from form A to form C, in which 2 atoms move together, by 0.93 and 0.80 Å, with its saddle at 0.31 eV; one from form B to form D, in which 2 atoms move together, by 0.92 and 0.85 Å, at 0.38 eV; one from form A to form D, in which 2 atoms move together, by 2.65 and 0.92 Å, at 0.38 eV (0.60 in the smaller cell); one from form B to form E, in which 2 atoms move, but not in step, by 0.88 and 0.85 Å, at 0.38 eV; one from form A to form C, in which 2 atoms move together, by 2.60 and 0.80 Å, at 0.39 eV (0.73 in the smaller cell). Of 74 candidate hops, 27 were followed to a saddle. As the potential relaxes them, without DFT, the hops that it followed to a saddle cross the crystal along b at 0.39 eV, which fails a check and may be far off. That figure doesn't count as a value. Halfway along, and roughly relaxed by the potential in the smaller cell, one hop whose saddle wasn't reached lies at 0.44 eV. The search broke down there, so that is no result. Its band had its highest image at 34.31 eV when given up, which is no result either. Every barrier, place, length and energy here, but the perfect crystal's, comes from structures that the learned potential relaxed and DFT didn't. Fixed settings of the search for hops, unless a run says otherwise: BFGS relaxes the defect's forms to 0.015 eV/Å or for 150 steps, whichever comes first. Each hop is first relaxed halfway along, in up to 5 of the roomiest ways past the atoms in between. Only hops that may bear on a barrier, and a few more, get a band, by one of those ways. Another way gets one only if its middle lies below that band's top, so a lower way can be missed. A band starts with 5 to 9 images between its ends, and has springs of 1 eV/Å² and the improved tangent. FIRE moves it to 0.3 eV/Å or for 25 steps, and then, with its top image climbing and looser limits for the others, to 0.04 eV/Å or for 80 steps. A band that passes a resting place is split there. A top image that hasn't settled is then moved on its own, by BFGS. A hop is given up if its ends relax to other places, if over 0.12 eV/Å is left on its top image, or if an atom jumps over 2.2 Å between images. In a larger cell BFGS relaxes each form and saddle to 0.01 eV/Å or for 110 steps, with a saddle kept from moving along its band. Any band still running 120 minutes into the search is stopped, and so is any relaxation at 180 minutes. Within one search, any second potential only recalculates the energies, with no atom moved, and its figures aren't given here.", "The remaining notes are on the crystal's structure and ground state.", "The crystal's relaxation began in space group Fd-3m with 14 atoms in the primitive cell, and didn't keep that symmetry.", "The crystal lies 61 meV per atom above another structure of this formula, one from OQMD in space group P4_122."]}, "run_times": {"this_calculation": ["The learned potential PET-OMat, relaxations and nudged elastic bands for an interstitial's hops, then single points of the smaller cell in MACE-MPA-0 (57 atoms, at least 27 paths, minima and saddles relaxed again with 281 atoms): 1.8 h on 16 vCPUs (AMD EPYC)."]}}